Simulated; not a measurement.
{"formula": "SmMnO3", "space_group": "Pnma", "property": "relaxed structure and formation energy", "method": {"name": "r²SCAN+U (U = 1.7 eV on Mn)", "program": "our DFT code", "known_error": "On oxides and halides with a U in our tests, it missed measured formation enthalpies by 0.03 eV per atom and volumes by 1% on average. Its competing phases and elements may have used any of our builds. Put on one zero, their energies agreed within 0.13 meV per atom in nine of ten, but about one magnetic run in fifty ended in another state."}, "notes": ["A learned potential took the relaxation's first steps, and DFT finished it. No distortion of lower symmetry was looked for, except any that an order of spins or orbitals brings, so the crystal may be unstable against one.", "The hull is built from a list of measured and predicted phases of these elements, in the same method. Most of those were relaxed by a learned potential and then loosely by DFT, which in a few left the potential's cell as it was.", "The energies of the metals with a U, and of O₂, F₂ and Cl₂, each have a shift that is fitted to measured formation enthalpies.", "A label such as O1 counts that element's sites, in the structure's order.", "The formation energy is relative to rhombohedral Sm, Mn's fitted energy and O₂'s fitted energy.", "Sm is calculated as trivalent, with its 4f electrons held in the core, so their moment and levels are left out. Its PAW file is pslibrary's, regenerated with an added f projector that was set by agreement with VASP.", "Holding 4f in the core leaves false steps in formation energy from one lanthanide to the next. In our tests against measurement, and relative to La₂O₃, the sesquioxides in plain r²SCAN are bound too weakly by 0.4 eV for each Pr, 0.25 for Nd and 0.1 for Sm, and too strongly by up to 0.1 for Tb to Er and 0.2 for Tm. Gd's and Lu's, with 4f in the valence, are 0.15 and 0.2 too weak on that scale. The steps are smaller in alloys. The energy above the hull mostly cancels these steps. A frozen 4f shell overstates the lanthanides' contraction. In our r²SCAN tests against measured cells, insulators' volumes were typically 2% too large with Pr or Nd and 1 to 2% too small with Dy to Tm, against 0.5% too large with Y, La or Lu. Sm's empty 4f level may really lie below the conduction band, and narrow the gap.", "In our tests on oxides, the gap in r²SCAN with a U missed measured ones by 0.5 eV on average, and was about as often too wide as too narrow.", "r²SCAN+U can choose the wrong magnetic order, or give one to a crystal that really has none."], "caution": "Some of these results are doubtful; see the notes after them.", "structure": {"cell": {"a": 5.867, "b": 7.503, "c": 5.365}, "sites": [["Sm", "4c", 0.0781, 0.25, 0.4833], ["Mn", "4a", 0, 0, 0], ["O", "4c", 0.4709, 0.25, 0.6004], ["O", "8d", 0.1785, 0.5492, 0.7087]], "relaxed_in": "r²SCAN+U (U = 1.7 eV on Mn)", "before_relaxation": {"source": "a measured one from the Crystallography Open Database", "space_group": "Pnma", "cell": {"a": 5.862, "b": 7.477, "c": 5.362}, "sites": [["Sm", "4c", 0.0759, 0.25, 0.485], ["Mn", "4a", 0, 0, 0], ["O", "4c", 0.473, 0.25, 0.597], ["O", "8d", 0.1759, 0.5485, 0.7076]]}}, "values": {"formation_energy_eV_per_atom": -3.011, "energy_above_hull_meV_per_atom": 0, "band_gap_eV": 0.38, "gap_is_direct": true, "least_direct_gap_eV": 0.38, "density_g_per_cm3": 7.12, "volume_Å3_per_atom": 11.81, "magnetic_order_without_4f_moments": "ferromagnetic", "kind_of_order_is_decided_in_this_method": true, "net_moment_without_4f_moments_μB_per_formula_unit": 4.0, "dimensions_of_bonding": 3, "is_polar": false, "nearest_neighbours_Å": {"Mn–O": 1.92, "Sm–O": 2.32}, "neighbours": {"Sm": "8 O at 2.32 to 2.62 Å [1 more O at 3.19 Å]", "Mn": "6 O (2 at 1.92, 2 at 1.96 and 2 at 2.22 Å) [MnO₆ octahedron, uneven bonds, angles 87 to 93°]", "O1": "2 Mn at 1.96 Å (146° apart) and 2 Sm at 2.32 and 2.39 Å", "O2": "2 Mn at 1.92 and 2.22 Å and 3 Sm (1 at 2.37, 1 at 2.55 and 1 at 2.62 Å)"}, "shortest_distances_of_other_pairs_Å": {"Sm–Mn": 3.11, "Mn–Mn": 3.75, "Sm–Sm": 3.86}, "lowest_mixture_of_other_formulas": [{"formula": "Sm8Mn7O24", "space_group": "P-1", "share_of_atoms": 0.487, "formation_energy_eV_per_atom": -2.995, "structure_is_by_analogy": true}, {"formula": "Mn3O4", "space_group": "I4_1/amd", "share_of_atoms": 0.263, "formation_energy_eV_per_atom": -2.061}, {"formula": "Sm2O3", "space_group": "Ia-3", "share_of_atoms": 0.25, "formation_energy_eV_per_atom": -3.818, "structure_is_from": "the Materials Project"}], "energy_above_that_mixture_meV_per_atom": -56}, "measured": ["Measured at an unlisted temperature: a = 5.862 Å, b = 7.477 Å and c = 5.362 Å (Mori et al., Materials Letters 54, 238, 2002; COD 1531800). The relaxed volume is 0.5% larger. In the measured cell, the relaxed fractional coordinates put every atom within 0.03 Å of its measured place.", "The measured magnetic order of its Mn atoms is antiferromagnetic, in an A-type pattern, at low temperature (quoted by Choi et al., Nature Communications, 2020).", "The measured Néel temperature of its Mn atoms is about 60 K (quoted by Choi et al., Nature Communications, 2020).", "The measured bulk modulus is 149 ± 6 GPa, at room temperature, by x-ray diffraction under pressure, on a powder (Mota et al., arXiv:1402.6987, 2014).", "The measured slope of the bulk modulus with pressure is 4.6, at room temperature, by x-ray diffraction under pressure, on a powder (Mota et al., arXiv:1402.6987, 2014).", "A real order can be non-collinear, or repeat over a longer distance than any of the few arrangements that are calculated.", "Measured: volume 11.78 Å³/atom (diffraction).", "Measured: volume 11.73 Å³/atom (diffraction).", "Measured: volume 11.75 Å³/atom (diffraction)."], "notes_on_the_results": {"notes": ["Through its 8 O, Sm shares faces with 2 Mn, edges with 4 Sm and 4 Mn, and corners with 6 Sm and 2 Mn. Through its 6 O, Mn shares faces with 2 Sm, edges with 4 Sm, and corners with 2 Sm and 6 Mn (Mn–O–Mn 146 to 147°).", "Another structure of this formula, one built by analogy in space group C2/c, lies 41 meV per atom above the crystal.", "The gap depends on the magnetic order: on the k-points of the final runs in r²SCAN+U, an order with opposed spins at +4.5 meV per Mn has a gap about 1.0 eV wider than the given order's.", "Occupations of the d shells' natural orbitals, out of 1 for each spin, with U = 1.7 eV on Mn: Mn, majority 1.00 × 2, 0.99, 0.96, 0.50 and minority 0.24, 0.14, 0.09, 0.08, 0.06.", "The electrons with a U may settle in several states, and this is the lowest that a search found in this cell.", "The band gap is direct, at a point near k = (0, 0, 0.17). Both edges of the gap belong to the majority spin. The conduction bands are as low at Γ, to within 0.01 eV. Here k is in the reciprocal axes of the conventional cell."]}, "run_times": {"relaxation_and_ground_state": ["Our DFT code, r²SCAN+U single point, 8 runs (20 atoms, spin-polarised): from 18 s (96 k-points, light settings) to 30 s (54 k-points) on 4 vCPUs (AMD EPYC), summing to 2.9 min.", "Our DFT code, r²SCAN+U single point, 23 runs (spin-polarised): from 8 s (20 atoms, 72 k-points, light settings) to 89 s (40 atoms, 48 k-points, light settings) on 16 vCPUs, summing to 12 min.", "Our DFT code, r²SCAN+U search for the lowest filling of the orbitals, 2 runs (20 atoms, 18 k-points, spin-polarised, light settings): 24 to 28 s each on 4 vCPUs (AMD EPYC).", "Our DFT code, r²SCAN+U relaxation, 4 runs (spin-polarised): from 26 s (20 atoms, 72 k-points, 6 steps) to 2.2 min (40 atoms, 96 k-points, 5 steps) on 16 vCPUs (AMD EPYC), summing to 3.8 min.", "Our DFT code, r²SCAN+U single point with band energies, 3 runs (20 atoms, 192 k-points, spin-polarised): from 21 s (bands at 117 k-points) to 21 s (bands at 6 k-points) on 16 vCPUs (AMD EPYC), summing to 63 s.", "Together these used 4.8 vCPU-hours."]}}